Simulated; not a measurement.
{"formula": "SnIrSe", "space_group": "P2_1/c", "property": "dielectric response", "method": {"name": "r²SCAN perturbation theory, at 0 K", "program": "dft"}, "notes": ["In our tests on crystals that have gaps under 1.5 eV and no Pb or Bi, the electronic permittivity was up to 40% off.", "The indices and the reflectance, at normal incidence, hold well below the gap and above the vibrations, and the polarisability is by Clausius and Mossotti's relation. A single permittivity is a mean over directions, and the single index and the reflectance follow from the mean electronic permittivity. The principal indices are listed lowest first, and the birefringence is their spread.", "Tensors have x along a and y in the plane of a and b, and a Born tensor is that of the atom at its site's listed position, with a row for each direction of the field.", "The listed frequencies are harmonic, at Γ and transverse, with each degenerate set given once. Stability away from Γ wasn't calculated.", "The values leave out spin–orbit coupling."], "caution": "Some of these results are doubtful; see the notes after them.", "values": {"static_permittivity": 27.5, "electronic_permittivity": 18.8, "ionic_permittivity": 8.69, "refractive_index": 4.33, "principal_refractive_indices": [4.27, 4.312, 4.418], "birefringence": 0.148, "reflectance_below_the_gap": 0.391, "electronic_polarisability_Å3_per_formula_unit": 12.5, "static_permittivity_tensor": [[27.0, 0, 1.6], [0, 26.6, 0], [1.6, 0, 28.8]], "electronic_permittivity_tensor": [[18.6, 0, -0.1], [0, 19.5, 0], [-0.1, 0, 18.2]], "born_charges_e": [{"site": "Sn", "mean": 3.83, "tensor": [[3.83, -0.09, 0.53], [-0.28, 3.54, 0.18], [0.01, 0.14, 4.12]]}, {"site": "Ir", "mean": -5.09, "tensor": [[-5.19, 0.28, -0.92], [0.66, -4.43, -0.71], [-0.83, -0.26, -5.66]]}, {"site": "Se", "mean": 1.26, "tensor": [[1.36, 0.13, 0.39], [-0.03, 0.89, 0.13], [0.82, 0.08, 1.53]]}], "infrared_active_frequencies_cm-1": [102, 110, 131, 136, 145, 162, 168, 177, 179, 193, 201, 206, 207, 252, 254], "permittivity_that_each_adds": [0.02, 0.95, 1.06, 0.17, 0.97, 0.0, 2.47, 0.79, 1.35, 0.26, 0.13, 0.15, 0.09, 0.14, 0.15], "other_optical_frequencies_cm-1": [84, 86, 102, 103, 135, 140, 140, 148, 162, 163, 186, 198, 199, 200, 207, 222, 240, 267], "highest_polar_longitudinal_frequency_cm-1": 258}, "structure": {"cell": {"a": 6.439, "b": 6.377, "c": 6.473, "beta": 113.08}, "sites": [["Sn", "4e", 0.142, 0.1392, 0.3804], ["Ir", "4e", 0.2891, 0.5062, 0.3026], ["Se", "4e", 0.3486, 0.6306, 0.6852]], "relaxed_in": "r²SCAN", "starting_structure": "a calculated one from the Alexandria database"}, "ground_state": {"method": "r²SCAN", "program": "dft", "energy_above_hull_meV_per_atom": 11, "magnetic_order": "none"}, "notes_on_the_results": {"notes": ["The k-mesh may be coarse for the vibrations. It wasn't refined further, since a small error in their forces would change the static permittivity by under 4%.", "The least direct gap is only 1.02 eV in r²SCAN, whose gaps are usually too narrow, so the electronic permittivity and the figures that grow with it may be too large. In our tests r²SCAN's ε∞ was 7% above measurement in GaAs, but 29% in Cu₂O, whose band edge has d states.", "Of the 8.69 that the ions add to the mean permittivity, 2.47 comes from the vibration at 168 cm⁻¹ (kinetic energy 65% Sn and 33% Ir), 1.35 from that at 179 cm⁻¹ (38% Se, 34% Sn and 28% Ir) and 1.06 from that at 131 cm⁻¹ (56% Sn and 41% Ir). The lowest vibration that adds 0.1 or more is at 110 cm⁻¹ (49% Sn, 38% Ir and 13% Se), and adds 0.95. The polar vibrations' mean frequency, weighted by what each adds and taken over inverse squares, is 153 cm⁻¹.", "The lowest optical vibration's kinetic energy is 56% Sn, 24% Ir and 20% Se, and the highest one's 91% Se.", "The structure's symmetry forbids piezoelectricity.", "The remaining notes are on the crystal's structure and ground state.", "At its size, the gap in r²SCAN is typically 20 to 40% too narrow, by our tests, and can be under half the real one."], "on_the_method": {"known_error": "In our tests against measurements, in r²SCAN, electronic permittivities over 5, in transition metals' compounds, were typically 16% too high (12 crystals), and static ones from 20 to 40 were 16% off (20, mostly measured at room temperature)."}}, "run_times": {"this_property": ["r²SCAN DFPT Γ-point phonons, permittivity and Born charges with their ground state (12 atoms, 96 k-points, 490-point k-mesh for the density and further k-points of its own for the field's response): 11 s on one H100 GPU."]}}